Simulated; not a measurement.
{"formula": "TaCoIr2", "space_group": "P4/mmm", "property": "magnetic moments under pressure", "method": {"name": "r²SCAN, from cells of slightly less and more volume with the shape and atoms relaxed, at 0 K", "program": "dft", "known_error": "In our tests of r²SCAN on three strongly magnetic metals, the net moment's fall with pressure was within 12% of the measured one in two of them, but three times too small in YFe₂, and in 29 crystals whose d ln m/d ln V was 1 or more, another meta-GGA found no magnetic order in half, and typically differed by a factor of two in the rest."}, "notes": ["The values leave out spin–orbit coupling.", "The remaining notes are on the crystal's structure and ground state.", "r²SCAN puts the magnetic metals Cr, Fe and Co too low in energy beside many of their compounds, so one that has been made can seem unstable, most of all where that element is among its competing phases."], "caution": "The crystal's structure or ground state is in some doubt; see the notes after the results.", "structure": {"cell": {"a": 3.882, "c": 3.739}, "sites": [["Ta", "1a", 0, 0, 0], ["Co", "1c", 0.5, 0.5, 0], ["Ir", "2e", 0, 0.5, 0.5]], "relaxed_in": "r²SCAN", "starting_structure": "a calculated one from the Alexandria database"}, "values": {"log_moment_slope_with_log_volume": 3.84, "hydrostatic_bulk_modulus_GPa": 274}, "ground_state": {"method": "r²SCAN", "program": "dft", "energy_above_hull_meV_per_atom": 5, "magnetic_order": "antiferromagnetic"}, "notes_on_the_results": {"notes": ["With 2% less and more volume (steps of 0.02 in ln V), and the shape and atoms relaxed, in the same magnetic order, the pressure changes by +5.69 and −5.28 GPa, which is a bulk modulus of 274 GPa. Each 1% of volume changes a by 0.40% and c by 0.20%.", "The integral of the spin density's size, which is 0.44 μB per atom, changes by −8.60% when squeezed and by +6.76% when stretched, so d ln m/d ln V is 3.84.", "The remaining notes are on the crystal's structure and ground state.", "Only some starts reach its moments, and DFT often gives such a metal moments that the real one lacks, so this one's may not be real."]}, "run_times": {"this_property": ["r²SCAN relaxation in a fixed cell, 5 runs (8 atoms, 784 k-points, spin-polarised, 1 step): 12 to 13 s each on 16 vCPUs (AMD EPYC), summing to 61 s."]}}